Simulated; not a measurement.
{"property": "adsorption energy", "adsorbate": "BCl3", "adsorbate_name": "boron trichloride", "adsorbate_formula": "BCl3", "surface": "a free monolayer of MoS₂", "series": ["Adsorption of chlorinating gases on a free monolayer of MoS₂, changing the gas", "Adsorption of compounds of B on a free monolayer of MoS₂, changing the ligands", "Adsorption of the compounds MCl3 on a free monolayer of MoS₂, changing the central atom M", "Adsorption of BCl3 on layered materials, changing the material"], "definition": "The energy of the slab with one adsorbate, less those of the relaxed clean slab and the free adsorbate, so that a negative one means binding. It has no zero-point, thermal or spin–orbit term.", "method": "Plane-wave PAW DFT, with a dipole correction and Gaussian smearing of 0.01 eV, extrapolated to none. r²SCAN+rVV10 relaxed the slabs at a cutoff of 570 eV with a shifted 2×2 mesh. rev-vdW-DF2, RPBE-D3, HSE06-D3 and ωB97M-V are self-consistent single points on those structures, at 510 eV (570 for ωB97M-V). D3 is the dftd3 library's, with zero damping for RPBE and Becke–Johnson damping for HSE06. The free adsorbate is in a box, at Γ. The DFT code's cutoffs are the middle of a smooth edge, and its single points have its search for lower electronic states. The slab's runs have no spin, and that with the adsorbate was tested for a magnetic state.", "slab": "The sheet has the bulk crystal's lattice, and one atom is held so that it can't drift. Its cell has 32 S and 16 Mo, and one adsorbate on one side, which is 0.72 per nm².", "search": "The learned potential PET-MAD with D3 and another learned potential proposed poses from 208 starts and 72 further moves. DFT took a few steps in 10 trials, and went on to relax 4. The search was for the whole molecule, and didn't look for its reactions, whose products may lie much lower. Starts were put in contact, so a barrier may lie between the gas and a structure here.", "known_errors": "Against 9 measured energies of hydrocarbons, N₂ and CO on graphite or graphene, r²SCAN+rVV10 passed our check. It missed them by 0.01 eV on average (3% of their mean), and changes between like cases by 0.02 eV (7%). The other methods' errors in the energies were 6% in rev-vdW-DF2 and 6% in RPBE-D3. None of those adsorbates had B or Cl, so this case counts as unchecked. In 76 adsorptions of molecules on silicon and, less often, its oxide and nitride, mostly weak ones, the mean differences from our values corrected to CCSD(T) were 8% (0.05 eV) for r²SCAN+rVV10, 10% for rev-vdW-DF2, 12% for ωB97M-V, 15% for RPBE-D3 and 17% for HSE06-D3. In 70 random cases, two searches that were at least as thorough as this one differed by over 0.05 eV in five (by up to 1.2 eV, or about 50%), and in a sixth only one of them found a minimum with the molecule whole. So a lower structure is missed in a few per cent or more. In 25 cases, 1.3 to 2 times the area moved the energy by 0.02 eV on average (1%), and 0.19 at most. In 27 cases on nine crystalline faces, a slab half as thick again moved it by 0.01 eV on average (1%) and 0.08 at most, but on rutile TiO₂(110) the thickness moved it by up to 0.3 eV (12%).", "adsorption_energy_eV": {"r²SCAN+rVV10": -0.36, "rev-vdW-DF2": -0.35, "RPBE-D3": -0.38, "HSE06-D3": -0.54, "ωB97M-V": -0.44}, "agreement": "The 5 functionals agree on the sign. They span 0.19 eV, or 53% of r²SCAN+rVV10's value.", "in_r²SCAN+rVV10": {"geometry": {"about": "A bond here is a distance within 0.4 Å of the sum of two covalent radii, or 0.3 Å with H.", "binding": "No atom of it is within bonding distance of the surface, and it has no ordinary hydrogen bond.", "pair_that_comes_nearest_to_a_bond_ang": {"adsorbate B to surface S": 3.3}, "height_of_its_lowest_B_over_the_outermost_S_ang": 3.29, "its_most_changed_bonds_free_and_adsorbed_ang": {"B–Cl": [[1.739, 1.741], [1.739, 1.741], [1.739, 1.741]]}, "largest_move_in_the_slab_but_for_H_ang": {"S": 0.01}, "shortest_distance_to_its_periodic_images_ang": 9.68}, "parts_of_the_energy_eV": {"straining_the_slab": 0.0, "straining_the_adsorbate": 0.0, "joining_the_two_in_those_shapes": -0.36}, "rVV10's_term_within_the_whole_eV": -0.27, "bader_charges_e": {"net_on_the_adsorbate's_atoms": -0.01}, "dipole_of_the_free_adsorbate_debye": 0.0, "shift_of_the_vacuum_level_on_adsorption_eV": -0.01, "vibrations": {"about": "Harmonic and unscaled. The slab is fixed. Modes against the surface are rough, and those under 100 cm⁻¹ aren't listed.", "free_per_cm": [956, 953, 471, 455, 254, 254], "adsorbed_per_cm": [941, 941, 468, 429, 253, 253], "change_of_zero_point_energy_on_adsorption_eV": 0.01}, "structure": {"about": "In Å, from the slab's nearest atom, with z along the outward normal.", "cell_ang": [[12.693, 0.0, 0.0], [-6.346, 10.992, 0.0], [0.0, 0.0, 24.0]], "adsorbate": ["B 0.02 0.00 3.30", "Cl 1.53 0.87 3.31", "Cl -1.48 0.87 3.31", "Cl 0.02 -1.74 3.31"], "nearest_atoms_of_the_slab": ["S 0.00 0.00 0.00", "S 3.17 0.00 0.00", "S 1.59 -2.75 0.00", "S 1.59 2.75 0.00", "S -1.59 2.75 0.01", "S -1.59 -2.75 0.01", "S -3.17 0.00 0.01", "Mo 1.59 0.92 -1.55", "Mo 0.00 -1.83 -1.55", "Mo -1.59 0.92 -1.55"]}}, "orbital_levels_from_the_vacuum_eV": {"about": "A thin slab's edges differ from a thick crystal's, and may be those of either face. An empty level within 1.2 eV of the vacuum is left out.", "r²SCAN+rVV10": {"clean_slab_over_the_whole_zone": {"highest_filled": -6.16, "lowest_empty": -4.4}, "free_adsorbate": {"highest_filled": -8.0, "lowest_empty": -2.4}, "clean_slab_on_the_mesh": {"highest_filled": -6.19, "lowest_empty": -4.34}, "with_the_adsorbate_on_the_mesh": {"highest_filled": -6.17, "lowest_empty": -4.33, "shares_of_those_on_the_adsorbate": [0.01, 0.0]}}, "HSE06": {"clean_slab_over_the_whole_zone": {"highest_filled": -6.38, "lowest_empty": -4.23}, "free_adsorbate": {"highest_filled": -8.71, "lowest_empty": -2.19}, "clean_slab_on_the_mesh": {"highest_filled": -6.44, "lowest_empty": -4.16}, "with_the_adsorbate_on_the_mesh": {"highest_filled": -6.44, "lowest_empty": -4.16, "shares_of_those_on_the_adsorbate": [0.0, 0.0]}}}, "runs_below": "They are those on the slab with its adsorbate, and any that ran out of memory. The references' had like inputs, and are left out with their warnings. The first steps were stopped after six on purpose, which the DFT code can call a failure.", "run_times": ["relaxations with a learned potential, and not DFT, 2 runs (52 atoms): 1 to 17 s each on one shared H100.", "anneals by molecular dynamics, and relaxations with a learned potential, and not DFT (52 atoms): 24 s on one shared H100.", "search for poses with the learned potential PET-MAD-S 1.6.0 and D3 (52 atoms): 447 s on 16 vCPUs (AMD EPYC).", "r²SCAN+rVV10 first steps from several poses in the DFT code, 3 runs (52 atoms): 158 to 321 s each on 8 vCPUs (AMD EPYC).", "r²SCAN+rVV10 relaxation, 4 runs (52 atoms): 33 to 47 s each on 8 vCPUs (AMD EPYC).", "r²SCAN+rVV10 forces at displaced structures, for vibrations, in the DFT code (52 atoms): 597 s on 8 vCPUs (AMD EPYC).", "r²SCAN+rVV10 single point, 2 runs (52 atoms): 367 to 428 s each on 8 vCPUs (AMD EPYC).", "rev-vdW-DF2 and RPBE single points (52 atoms): 49 s on 8 vCPUs (AMD EPYC).", "HSE06 single point (52 atoms): 21 s on one H100.", "ωB97M-V single point (52 atoms): 37 s on one H200."]}